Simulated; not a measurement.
{"formula": "Sc2CrRe3", "space_group": "R-3m", "property": "orbital make-up of the electronic states", "method": {"name": "r²SCAN, with Löwdin's projections of the states", "program": "our DFT code", "known_error": "In our tests on 61 crystals, our DFT code and VASP agreed within 0.05 eV on a centre and 1 point on a share nine times in ten, but another choice of orbitals often changes a share by 10 to 60% of itself, and typically moves a centre by 0.1 eV, or by 0.3 for an early metal's d and 0.7 for a metal's p."}, "notes": ["Our DFT code projects the states on free atoms' orbitals, made orthogonal by Löwdin's method, and our own script averages over energy, so counts and shares are approximate.", "A shell's centre is the mean energy of the middle 80% of its filled states, over all its element's atoms, and its marks are the means around their 10% and 90% points. Its count includes its share of the bonds, so a formally empty shell has one too.", "Energies are from the Fermi level, and states are counted down to −12 eV, or −17 for Sc 3d and Cr 3d. A shell may have gaps between its marks, so its centre is a mean and needn't be a level. Weight in a distant band can pull a mark far out, and the centre too.", "Densities of states are of both spins, and are converged to about 5%, except beside narrow peaks and in dips. Those at the Fermi level are averaged over about 0.1 eV, so beside a steep edge they take in its tail.", "The rest of the states lies in shells that aren't named, such as most elements' outer s, or in no orbital, as between the atoms. Most metals' empty p shells aren't projected on, so their neighbours' counts and shares take in part of that weight.", "The d shell of Sc is wide enough to take in part of the neighbours' states, so its weight in the filled states and at the Fermi level can be too high.", "These states are calculated without spin–orbit coupling, which would split Re 5d.", "The remaining notes are on the crystal's structure and ground state.", "r²SCAN puts the magnetic metals Cr, Fe and Co too low in energy beside many of their compounds, so one that has been made can seem unstable, most of all where that element is among its competing phases.", "r²SCAN can give a metal moments that are too large, or that the real one lacks, and can choose the wrong order."], "structure": {"cell": {"a": 5.192, "c": 12.94}, "sites": [["Sc", "6c", 0, 0, 0.3762], ["Cr", "3a", 0, 0, 0], ["Re", "9d", 0.5, 0, 0.5]], "relaxed_in": "r²SCAN", "starting_structure": "a calculated one from the Alexandria database"}, "values": {"filled_shells": {"Sc 3d": {"electrons_per_atom": 1.8, "centre_eV": -1.75, "lower_mark_eV": -4.3, "upper_mark_eV": -0.3}, "Cr 3d": {"electrons_per_atom": 5.1, "centre_eV": -1.93, "lower_mark_eV": -4.0, "upper_mark_eV": -0.6}, "Re 5d": {"electrons_per_atom": 6.0, "centre_eV": -2.8, "lower_mark_eV": -4.7, "upper_mark_eV": -0.9}}, "states_at_the_fermi_level_per_eV_per_atom": 0.48, "mean_states_per_eV_per_atom_in_ranges_from_the_fermi_level": {"−1.5 to 0 eV": 0.97, "−0.3 to 0 eV": 0.62, "0 to 0.3 eV": 0.42, "0 to 1.5 eV": 0.79}, "shares_at_the_fermi_level_percent": {"Re 5d": 35, "Sc 3d": 33, "Cr 3d": 16, "the rest": 16}, "states_at_the_fermi_level_per_eV_per_atom_of_its_element": {"Sc 3d": 0.47, "Cr 3d": 0.46, "Re 5d": 0.34}}, "ground_state": {"method": "r²SCAN", "program": "our DFT code", "energy_above_hull_meV_per_atom": 19, "magnetic_order": "antiferromagnetic"}, "notes_on_the_results": {"notes": ["Within 1.5 eV of the Fermi level the density of states, per eV and atom and averaged over about 0.1 eV, is highest (1.30) at −1.05 eV. Within 1.5 eV of the Fermi level it is lowest (0.40) at +0.30 eV."]}, "run_times": {"this_property": ["Our DFT code, r²SCAN single point with density of states (12 atoms, 8×8×8 k-mesh, 15×15×15 k-mesh for the density of states, spin-polarised): 53 s on 16 vCPUs (Intel Xeon)."]}}